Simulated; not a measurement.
{"formula": "Hf7TiO16", "space_group": "P1", "property": "relaxed structure and formation energy", "method": {"name": "r²SCAN", "program": "dft", "known_error": "On oxides and halides in our tests, it missed measured formation enthalpies by 0.07 eV per atom and volumes by 1% on average. Its competing phases and elements may have used one too. Put on one zero, their energies agreed within 0.13 meV per atom in nine of ten, but about one magnetic run in fifty ended in another state."}, "notes": ["A learned potential took the relaxation's first steps, and DFT finished it. No distortion of lower symmetry was looked for, except any that an order of spins or orbitals brings, so the crystal may be unstable against one.", "The values with spin–orbit coupling rest on a further run, with no atom moved. All the others leave it out.", "The hull is built from a list of measured and predicted phases of these elements, in the same method. Most of those were relaxed by a learned potential and then loosely by DFT, which in a few left the potential's cell as it was.", "In our tests the cohesive energies of 22 transition metals missed by 0.4 eV per atom on average, and a compound carries its elements' errors in proportion.", "A label such as Hf1 counts that element's sites, in the structure's order.", "The formation energy is relative to hcp Hf, ω-Ti (lower in r²SCAN than its usual form) and O₂ molecules.", "Our list of phases has no other structure of this formula, so none was compared.", "In a wide-gap oxide of Ti, V, Nb, Ta, Mo or W, the gap in r²SCAN is typically 0 to 15% below the measured edge of absorption, by our tests."], "caution": "Some of these results are doubtful; see the notes after them.", "values": {"formation_energy_eV_per_atom": -3.704, "energy_above_hull_meV_per_atom": 38, "cohesive_energy_eV_per_atom": 7.65, "band_gap_eV": 3.46, "density_g_per_cm3": 9.78, "volume_Å3_per_atom": 10.99, "magnetic_order": "none", "formation_energy_with_spin_orbit_eV_per_atom": -3.7, "band_gap_with_spin_orbit_eV": 3.45, "dimensions_of_bonding": 3, "is_polar": true, "nearest_neighbours_Å": {"Ti–O": 1.84, "Hf–O": 2.01}, "neighbours": {"Hf1, Hf2, Hf3, Hf4, Hf5, Hf6 and Hf7": "7 O at 2.01 to 2.33 Å", "Ti": "7 O at 1.84 to 2.45 Å", "O1, O11, O14 and O15": "4 Hf at 2.08 to 2.33 Å", "O2, O4, O5, O12 and O16": "3 Hf at 2.01 to 2.15 Å", "O3 and O9": "1 Ti at 2.04 to 2.06 Å and 3 Hf at 2.12 to 2.33 Å", "O6 and O7": "3 Hf at 2.07 to 2.19 Å and 1 Ti at 2.24 to 2.45 Å", "O8, O10 and O13": "1 Ti at 1.84 to 2.03 Å and 2 Hf at 2.05 to 2.26 Å"}, "shortest_distances_of_other_pairs_Å": {"Hf–Ti": 3.33, "Hf–Hf": 3.36}, "lowest_mixture_of_other_formulas": [{"formula": "HfO2", "space_group": "P2_1/c", "share_of_atoms": 0.875, "formation_energy_eV_per_atom": -3.802, "structure_is_from": "the Materials Project"}, {"formula": "TiO2", "space_group": "I4_1/amd", "share_of_atoms": 0.125, "formation_energy_eV_per_atom": -3.326, "structure_is_from": "the Materials Project"}], "energy_above_that_mixture_meV_per_atom": 38}, "structure": {"cell": {"a": 7.06, "b": 7.124, "c": 7.235, "alpha": 118.87, "beta": 119.17, "gamma": 90.49}, "sites": [["Hf", "1a", 0, 0, 0], ["Hf", "1a", 0.0075, 0.5163, 0.0634], ["Hf", "1a", 0.0269, 0.5351, 0.5632], ["Hf", "1a", 0.4781, 0.4805, 0.4979], ["Hf", "1a", 0.4913, 0.5043, 0.9958], ["Hf", "1a", 0.5164, 0.0303, 0.5565], ["Hf", "1a", 0.9709, 0.9864, 0.4948], ["Ti", "1a", 0.5167, 0.0335, 0.071], ["O", "1a", 0.0901, 0.3517, 0.2545], ["O", "1a", 0.1578, 0.5201, 0.8902], ["O", "1a", 0.1704, 0.915, 0.8098], ["O", "1a", 0.2937, 0.1664, 0.6597], ["O", "1a", 0.3516, 0.706, 0.3921], ["O", "1a", 0.3646, 0.1249, 0.3001], ["O", "1a", 0.3793, 0.6273, 0.7487], ["O", "1a", 0.4819, 0.3355, 0.1593], ["O", "1a", 0.5891, 0.8594, 0.2433], ["O", "1a", 0.6491, 0.0246, 0.9026], ["O", "1a", 0.6568, 0.4096, 0.7998], ["O", "1a", 0.8001, 0.6686, 0.6678], ["O", "1a", 0.8363, 0.2129, 0.3938], ["O", "1a", 0.8638, 0.6293, 0.3029], ["O", "1a", 0.8755, 0.1294, 0.7555], ["O", "1a", 0.9851, 0.8443, 0.1669]], "relaxed_in": "r²SCAN", "before_relaxation": {"source": "an ordered model of a disordered alloy, made by putting other elements into a structure from the Materials Project or the Crystallography Open Database and relaxing it with the learned potential PET-OMat", "space_group": "P1", "cell": {"a": 7.09, "b": 7.156, "c": 7.264, "alpha": 118.84, "beta": 119.11, "gamma": 90.62}, "sites": [["Hf", "1a", 0, 0, 0], ["Hf", "1a", 0.0084, 0.5178, 0.0652], ["Hf", "1a", 0.0268, 0.5358, 0.5647], ["Hf", "1a", 0.4774, 0.4804, 0.4977], ["Hf", "1a", 0.4906, 0.5038, 0.9952], ["Hf", "1a", 0.5171, 0.0313, 0.5583], ["Hf", "1a", 0.9705, 0.9859, 0.4943], ["Ti", "1a", 0.518, 0.0349, 0.0732], ["O", "1a", 0.0904, 0.352, 0.2536], ["O", "1a", 0.1586, 0.517, 0.8904], ["O", "1a", 0.1698, 0.9137, 0.8112], ["O", "1a", 0.2958, 0.1637, 0.6634], ["O", "1a", 0.3544, 0.7057, 0.3924], ["O", "1a", 0.3655, 0.1263, 0.3024], ["O", "1a", 0.3776, 0.6232, 0.7467], ["O", "1a", 0.486, 0.3371, 0.1624], ["O", "1a", 0.5903, 0.8593, 0.2436], ["O", "1a", 0.6502, 0.0213, 0.9024], ["O", "1a", 0.6575, 0.4088, 0.8014], ["O", "1a", 0.8018, 0.6659, 0.6714], ["O", "1a", 0.8404, 0.2127, 0.395], ["O", "1a", 0.865, 0.6298, 0.3041], ["O", "1a", 0.8751, 0.1273, 0.755], ["O", "1a", 0.9895, 0.8454, 0.17]]}}, "notes_on_the_results": {"notes": ["Through its 7 O, each Hf shares edges with 5 to 6 Hf and 0 to 1 Ti, and corners with 5 to 6 Hf and 0 to 1 Ti. Through its 7 O, Ti shares edges with 6 Hf, and corners with 6 Hf.", "The TiO₂ in the mixture lies 14 meV per atom below its usual form, which is in space group P4_2/mnm (COD 9001681).", "No moments survive from a start with parallel spins.", "Whether the band gap is direct is left open, since the calculated cell is nearly 2 copies of a smaller one, whose bands it folds together."]}, "run_times": {"relaxation_and_ground_state": ["The learned potential PET-MAD, first guess at the structure, which DFT may not use (24 atoms): 15 s on 4 vCPUs (AMD EPYC).", "r²SCAN single point (24 atoms, 48 k-points, spin-polarised): 19 s on 16 vCPUs (AMD EPYC).", "r²SCAN single point, 2 runs (24 atoms): 28 s (3×3×3 k-mesh) and 2.3 min (150 k-points) on 4 vCPUs (Intel Xeon 6975P-C).", "r²SCAN relaxation (24 atoms, 48 k-points, 5 steps): 4 s on one H100 GPU.", "r²SCAN single point with band energies (24 atoms, 48 k-points, bands at 112 k-points): 4 s on one H100 GPU.", "r²SCAN single point with band energies (24 atoms, 48 k-points, bands at 30 k-points): 81 s on 4 vCPUs (Intel Xeon Platinum 8488C).", "r²SCAN+SOC single point with band energies (24 atoms, 3×3×3 k-mesh, bands at 13 k-points): 4.2 min on 4 vCPUs (Intel Xeon Platinum 8175M).", "Together these used 39 vCPU-minutes and 8 s of an H100."]}}